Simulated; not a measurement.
{"formula": "ZnInGaO4", "crystal": "ordered InGaZnO4", "space_group": "R3m", "property": "how much a point defect lowers the lattice thermal conductivity", "of": {"defect": "Pb on In's site", "site": "3a (0, 0, 0.2153)", "charge": 1, "unpaired_electrons": 0, "guest's_distance_from_that_site_in_r²SCAN_Å": 0.02, "masses_amu": {"Pb": 207.2, "In": 114.8}, "1e20_per_cm3_as_percent_of_the_atoms": 0.12}, "series": ["Defects on In's site in ordered InGaZnO4, at a charge of +1, as scatterers of heat", "Pb on In's site in ordered InGaZnO4, at each charge, as a scatterer of heat", "Pb on In's site in different crystals, at a charge of +1, as a scatterer of heat"], "method": {"programs": "VASP 6.6.1 for the forces, phono3py 4.13 for three-phonon scattering and the Boltzmann equation, FourPhonon 1.3 for four-phonon scattering, and our own scripts for the sum over the three lowest branches, isotope scattering (by Tamura's formula), relaxations, force constants and T-matrix", "steps": ["The defect's spin and starting structure were taken from a separate search of ours in VASP, among several structures.", "It was relaxed in r²SCAN in supercells of 63 and 175 sites, and from r²SCAN's structure in HSE06 and in PBEsol in 63, each at that method's own lattice constants, in a uniform background charge. Its distances and stretching constants are given for the large supercell in r²SCAN, and for the small one in the other two.", "In each of those, force constants were calculated for the guest and its first neighbours, and for any far-moved or spin-bearing atoms and their neighbours, by moves of ±0.02 Å, with symmetry used for equivalent atoms. In r²SCAN's small supercell that was done for the nearest 14 atoms, out to about the second neighbours, and every method takes the outer ones' part from there. HSE06 and PBEsol take the change from the small supercell to the large one from r²SCAN. Further out, to about 9 Å, the change in the force constants comes from the defect's strain and the pure crystal's third-order constants.", "Each phonon's rate of scattering is the T-matrix's, which holds to all orders for one defect in an endless crystal (after Mingo and others, 2010). It's averaged over the defect's orientations, multiplied by the concentration, and added to the phonon's other rates. A rate that is given for a frequency is a weighted mean over the phonons within about 12% of it, each scaled to it as the fourth power (or within about 20% and as the square, for the pure crystal's). So near a sharp resonance it can be far from the rate at that very frequency. Mass and bonds interfere, so their separate parts don't add up to the whole. A resonance here is a frequency at which one scattering channel's phase shift rises through an odd multiple of π/2, where that channel scatters as strongly as it can. It may be sharp or very broad, and is counted only if the shift goes on by at least 0.1π before it falls back. The shifts are found with the crystal's spectrum smoothed over about 0.2% of its highest frequency, so a resonance that needs a sharper feature of that spectrum, such as a flat band's edge, isn't counted. In 200 tests on coarser grids of frequencies and wavevectors, 96% gave the same result within 3%. In the others the lowest resonance moved by up to 60%, or was found on only one grid.", "The pure crystal was relaxed in each method, at 0 K and with no thermal expansion. HSE06's was relaxed in r²SCAN with the hybrid's change in the forces and stress added, as found in a supercell of 63 atoms.", "Its harmonic force constants come from moving each atom by ±0.02 Å, in r²SCAN in a supercell of 224 atoms. HSE06's and PBEsol's are those, plus the method's own difference from r²SCAN in 63 atoms. Each supercell has one k-point, away from Γ, and a cutoff of 420 eV. The dipoles' long-range part has VASP's Born charges in PBEsol, and the electronic permittivity in r²SCAN from our DFT code. It's multiplied by 1.07 in HSE06 and 0.89 in PBEsol, as fitted to their distant force constants.", "Its third- and fourth-order constants were fitted to the forces in small, randomly shaken supercells, in r²SCAN and in PBEsol. HSE06 has no fit of its own. It takes r²SCAN's, with the third order multiplied by 0.97, the ratio of the two methods' cubic forces in one shaken supercell.", "The conductivity is the lattice's alone, with three-phonon, four-phonon and natural isotope scattering, and is a mean over directions unless one is named. Relaxation times were summed over a mesh of 4,761 wavevectors, except in the three lowest branches, which our own script summed over 6,000 distinct ones that crowd towards Γ. There the three- and four-phonon rates are interpolated, with the three-phonon ones near Γ calculated on meshes two and four times as fine. For longer waves than were calculated, both are taken to fall as the square of the frequency. What the full solution of the Boltzmann equation adds to the relaxation times' result was taken from a mesh of 729 wavevectors, and the tunnelling between branches was added."], "known_error": "This method missed our pass mark against measurements at 300 K. For 11 impurities that give few free carriers, r²SCAN's added thermal resistivity is typically off by a factor of 1.6, either way, where the mark was 1.5. The worst three are off by 2.5 to 3, and the conductivity itself typically by 22%. Of 21 pairs of their samples that differ clearly, 15 are in the right order. A twelfth impurity gave no result. No oxide is in that check. It's much worse for dopants that give free carriers. For five in Si, 3C-SiC and GaN, the measured added resistivity is typically four times r²SCAN's, and can be far more, probably because the carriers' own scattering is left out. So these values aren't those of a crystal with that many free carriers. The change in the force constants is cut off beyond the nearest atoms, in every method alike. Against r²SCAN's own forces for a frozen sound wave, on ten dopants, that put the bonds' part of the scattering off by about 10% in the middle of the acoustic band, and by a typical factor of 1.5 (2.7 at worst) at the lowest frequencies tested, either way. Against published calculations of 12 defects, r²SCAN's added resistivity is within 40% for nine. For three shallow dopants it's about two to four times smaller than theirs, which we haven't explained."}, "results": {"r²SCAN": {"mean_conductivity_at_300_K_without_free_carriers_W_per_m_K": {"pure": 24.6, "1e17 per cm³": 24.6, "1e18 per cm³": 24.6, "1e19 per cm³": 24.2, "1e20 per cm³": 21.8, "1e21 per cm³": 14.6}, "defects_per_cm3_that_lower_it_by": {"a tenth": 8.2e+19, "half": "over 1e21"}, "with_1e20_defects_per_cm3": {"fall_at_300_K_percent": 12, "added_thermal_resistivity_at_300_K_m_K_per_kW": 5.3, "conductivity_at_300_K_with_part_of_the_scattering_W_per_m_K": {"the change of mass alone": 21.8, "the change of the bonds alone": 24.1}, "other_conductivities_W_per_m_K": {"across c, at 300 K": {"pure": 27.8, "with_defects": 24.4}, "along c, at 300 K": {"pure": 18.2, "with_defects": 16.5}, "at 200 K": {"pure": 43.5, "with_defects": 35.9}, "at 400 K": {"pure": 17.2, "with_defects": 15.7}, "at 600 K": {"pure": 10.6, "with_defects": 10.0}, "with boundaries that limit free paths to 20 nm, at 300 K": {"pure": 5.76, "with_defects": 5.33}, "with boundaries that limit free paths to 100 nm, at 300 K": {"pure": 10.4, "with_defects": 9.13}, "with boundaries that limit free paths to 1000 nm, at 300 K": {"pure": 17.0, "with_defects": 14.6}}, "below_which_half_of_the_heat_is_carried_by_relaxation_times_at_300_K": {"frequency_THz": {"pure": 1.7}, "free_path_nm": {"pure": 180}}, "mean_scattering_rates_of_phonons_at_300_K_per_ns": {"0.5 THz": {"by_the_defects": 0.015, "by_their_mass_alone": 0.011, "by_their_bonds_alone": 0.0037, "in_the_pure_crystal": 1.8}, "1 THz": {"by_the_defects": 0.25, "by_their_mass_alone": 0.19, "by_their_bonds_alone": 0.048, "in_the_pure_crystal": 8.0}, "1.5 THz": {"by_the_defects": 1.7, "by_their_mass_alone": 1.4, "by_their_bonds_alone": 0.22, "in_the_pure_crystal": 21}, "2 THz": {"by_the_defects": 23, "by_their_mass_alone": 19, "by_their_bonds_alone": 0.59, "in_the_pure_crystal": 37}, "3 THz": {"by_the_defects": 35, "by_their_mass_alone": 21, "by_their_bonds_alone": 21, "in_the_pure_crystal": 130}, "4 THz": {"by_the_defects": 44, "by_their_mass_alone": 35, "by_their_bonds_alone": 14, "in_the_pure_crystal": 170}}}, "lowest_resonance": {"frequency_THz": 2.2}, "the_guest's_neighbours": [{"to": "6 O", "distance_Å": 2.2, "stretching_constant_eV_per_Å2": 5.8}], "In's_neighbours_in_the_pure_crystal": [{"to": "6 O", "distance_Å": 2.19, "stretching_constant_eV_per_Å2": 4.3}], "principal_stiffnesses_against_moving_that_atom_alone_eV_per_Å2": {"Pb": [13.3, 24.9, 24.9], "In in the pure crystal": [10.3, 19.5, 19.5]}}, "HSE06": {"mean_conductivity_at_300_K_without_free_carriers_W_per_m_K": {"pure": 25.5, "1e17 per cm³": 25.5, "1e18 per cm³": 25.4, "1e19 per cm³": 25.1, "1e20 per cm³": 22.5, "1e21 per cm³": 15.0}, "defects_per_cm3_that_lower_it_by": {"a tenth": 8e+19, "half": "over 1e21"}, "with_1e20_defects_per_cm3": {"fall_at_300_K_percent": 12, "added_thermal_resistivity_at_300_K_m_K_per_kW": 5.3, "conductivity_at_300_K_with_part_of_the_scattering_W_per_m_K": {"the change of mass alone": 22.5, "the change of the bonds alone": 24.9}, "other_conductivities_W_per_m_K": {"across c, at 300 K": {"pure": 28.7, "with_defects": 25.1}, "along c, at 300 K": {"pure": 19.1, "with_defects": 17.3}, "at 200 K": {"pure": 44.8, "with_defects": 36.7}, "at 400 K": {"pure": 17.8, "with_defects": 16.2}, "at 600 K": {"pure": 11.0, "with_defects": 10.4}, "with boundaries that limit free paths to 20 nm, at 300 K": {"pure": 5.88, "with_defects": 5.41}, "with boundaries that limit free paths to 100 nm, at 300 K": {"pure": 10.7, "with_defects": 9.32}, "with boundaries that limit free paths to 1000 nm, at 300 K": {"pure": 17.4, "with_defects": 14.9}}, "below_which_half_of_the_heat_is_carried_by_relaxation_times_at_300_K": {"frequency_THz": {"pure": 1.7}, "free_path_nm": {"pure": 180}}, "mean_scattering_rates_of_phonons_at_300_K_per_ns": {"0.5 THz": {"by_the_defects": 0.014, "by_their_mass_alone": 0.01, "by_their_bonds_alone": 0.0038, "in_the_pure_crystal": 1.7}, "1 THz": {"by_the_defects": 0.24, "by_their_mass_alone": 0.18, "by_their_bonds_alone": 0.051, "in_the_pure_crystal": 8.2}, "1.5 THz": {"by_the_defects": 1.7, "by_their_mass_alone": 1.3, "by_their_bonds_alone": 0.24, "in_the_pure_crystal": 20}, "2 THz": {"by_the_defects": 13, "by_their_mass_alone": 13, "by_their_bonds_alone": 0.59, "in_the_pure_crystal": 35}, "3 THz": {"by_the_defects": 38, "by_their_mass_alone": 20, "by_their_bonds_alone": 28, "in_the_pure_crystal": 120}, "4 THz": {"by_the_defects": 47, "by_their_mass_alone": 36, "by_their_bonds_alone": 16, "in_the_pure_crystal": 170}}}, "lowest_resonance": {"frequency_THz": 2.3}, "the_guest's_neighbours": [{"to": "6 O", "distance_Å": 2.18, "stretching_constant_eV_per_Å2": 6.0}], "In's_neighbours_in_the_pure_crystal": [{"to": "6 O", "distance_Å": 2.19, "stretching_constant_eV_per_Å2": 4.1}], "principal_stiffnesses_against_moving_that_atom_alone_eV_per_Å2": {"Pb": [14.0, 26.0, 26.0], "In in the pure crystal": [10.3, 19.5, 19.5]}}, "PBEsol": {"mean_conductivity_at_300_K_without_free_carriers_W_per_m_K": {"pure": 23.3, "1e17 per cm³": 23.3, "1e18 per cm³": 23.3, "1e19 per cm³": 22.9, "1e20 per cm³": 20.7, "1e21 per cm³": 13.9}, "defects_per_cm3_that_lower_it_by": {"a tenth": 8.4e+19, "half": "over 1e21"}, "with_1e20_defects_per_cm3": {"fall_at_300_K_percent": 11, "added_thermal_resistivity_at_300_K_m_K_per_kW": 5.5, "conductivity_at_300_K_with_part_of_the_scattering_W_per_m_K": {"the change of mass alone": 20.7, "the change of the bonds alone": 22.8}, "other_conductivities_W_per_m_K": {"across c, at 300 K": {"pure": 26.2, "with_defects": 23.1}, "along c, at 300 K": {"pure": 17.5, "with_defects": 15.9}, "at 200 K": {"pure": 41.0, "with_defects": 33.9}, "at 400 K": {"pure": 16.3, "with_defects": 14.9}, "at 600 K": {"pure": 10.2, "with_defects": 9.62}, "with boundaries that limit free paths to 20 nm, at 300 K": {"pure": 5.48, "with_defects": 5.07}, "with boundaries that limit free paths to 100 nm, at 300 K": {"pure": 9.81, "with_defects": 8.65}, "with boundaries that limit free paths to 1000 nm, at 300 K": {"pure": 16.0, "with_defects": 13.8}}, "below_which_half_of_the_heat_is_carried_by_relaxation_times_at_300_K": {"frequency_THz": {"pure": 1.6}, "free_path_nm": {"pure": 190}}, "mean_scattering_rates_of_phonons_at_300_K_per_ns": {"0.5 THz": {"by_the_defects": 0.016, "by_their_mass_alone": 0.012, "by_their_bonds_alone": 0.0037, "in_the_pure_crystal": 1.9}, "1 THz": {"by_the_defects": 0.27, "by_their_mass_alone": 0.22, "by_their_bonds_alone": 0.05, "in_the_pure_crystal": 8.4}, "1.5 THz": {"by_the_defects": 1.9, "by_their_mass_alone": 1.6, "by_their_bonds_alone": 0.24, "in_the_pure_crystal": 22}, "2 THz": {"by_the_defects": 36, "by_their_mass_alone": 32, "by_their_bonds_alone": 0.68, "in_the_pure_crystal": 40}, "3 THz": {"by_the_defects": 30, "by_their_mass_alone": 25, "by_their_bonds_alone": 11, "in_the_pure_crystal": 120}, "4 THz": {"by_the_defects": 41, "by_their_mass_alone": 26, "by_their_bonds_alone": 21, "in_the_pure_crystal": 190}}}, "lowest_resonance": {"frequency_THz": 2.1}, "the_guest's_neighbours": [{"to": "6 O", "distance_Å": 2.2, "stretching_constant_eV_per_Å2": 5.5}], "In's_neighbours_in_the_pure_crystal": [{"to": "6 O", "distance_Å": 2.19, "stretching_constant_eV_per_Å2": 4.1}], "principal_stiffnesses_against_moving_that_atom_alone_eV_per_Å2": {"Pb": [12.5, 23.4, 23.4], "In in the pure crystal": [9.7, 18.4, 18.4]}}}, "agreement": "At 300 K, 1e20 of these defects per cm³ lower the mean conductivity by 12% in r²SCAN, 12% in HSE06 and 11% in PBEsol. So the methods agree closely on the added resistivity, whose largest value is 1.04 times the smallest. Beside that of the In that it replaces, the guest's mean stiffness is 28% higher in r²SCAN, 34% higher in HSE06 and 28% higher in PBEsol. In every method the change of mass alone scatters more than that of the bonds. The lowest resonance is at 2.2 THz in r²SCAN, 2.3 THz in HSE06 and 2.1 THz in PBEsol.", "structure": {"host": {"cell_in_Å": {"r²SCAN": {"a": 3.317, "c": 25.809}, "HSE06": {"a": 3.313, "c": 25.837}, "PBEsol": {"a": 3.317, "c": 25.791}}, "sites_in_r²SCAN": [["Zn", "3a", 0.0, 0.0, -0.0004], ["In", "3a", 0.0, 0.0, 0.2153], ["Ga", "3a", 0.0, 0.0, 0.4313], ["O", "3a", 0.0, 0.0, 0.0973], ["O", "3a", 0.0, 0.0, 0.3548], ["O", "3a", 0.0, 0.0, 0.507], ["O", "3a", 0.0, 0.0, 0.9232]], "starting_structure": "a calculated one from the Materials Project"}, "the_guest's_place_in_r²SCAN_as_fractions_of_the_cell": [0.0, 0.0, 0.216], "nearby_atoms_in_r²SCAN_in_Å_from_the_guest_with_x_along_a_and_y_in_the_plane_of_a_and_b": [["Pb", 0.0, 0.0, 0.0], ["O", -1.66, 0.96, 1.06], ["O", 0.0, -1.92, 1.06], ["O", 1.66, 0.96, 1.06], ["O", -1.66, -0.96, -1.08], ["O", 0.0, 1.91, -1.08], ["O", 1.66, -0.96, -1.08], ["O", 0.0, 0.0, -3.03], ["In", 1.68, -2.9, -0.02], ["In", 1.68, 2.9, -0.02], ["In", -1.68, 2.9, -0.02], ["In", 3.35, 0.0, -0.02], ["In", -3.35, 0.0, -0.02], ["In", -1.68, -2.9, -0.02]]}, "notes": {"on all the methods": ["These values are for this defect alone, spread at random, with no clusters or precipitates. The higher concentrations may be far more than the crystal can dissolve.", "A charged defect comes with free carriers or with other defects that balance its charge, and their own scattering is left out, as is any heat that carriers conduct. For a shallow dopant, the free carriers can scatter more than the dopant does.", "The charge's pull on the ions is included only within the supercell. In 16 tests in r²SCAN, carrying it on to 11 Å by Coulomb's law typically raised the added resistivity by about 10% (from −4 to +21%), so it's probably a little low here, unless other charges screen that pull. The rates at the lowest frequencies typically rose by half, and at most nearly threefold, while some others fell. In 56 more tests it moved the lowest resonance by over 10% in about a tenth, and at most by a factor of two.", "Spin–orbit coupling is left out.", "In r²SCAN, the added resistivity at 1e20 per cm³ changes by 0.12% without the finest mesh of wavevectors, by relaxation times, and by 5.5% if the second neighbours' own force constants come from the strain alone.", "The real material's atoms are disordered, which scatters phonons strongly. This ordered model conducts much better, so a defect lowers its conductivity by a larger share.", "The pure crystal's own force constants and scattering rates were calculated once beforehand, in 1,491 core-hours, which the runs below leave out.", "VASP prints its BRMIX warning once in a charged cell's first, rough run, since that starts from neutral atoms' density. That one is harmless."]}, "run_times": ["r²SCAN relaxation in VASP (63 atoms): 677 s on 16 vCPUs (AMD EPYC).", "r²SCAN force constants in VASP (63 atoms): 3,917 s on 16 vCPUs (AMD EPYC).", "the change in the force constants, and the supercell's stability, 4 runs: 1 to 2 s each on 4 vCPUs (AMD EPYC, Intel Xeon).", "r²SCAN relaxation in VASP (175 atoms): 2,724 s on 32 vCPUs (AMD EPYC).", "r²SCAN force constants in VASP, 3 runs (175 atoms): 2,538 to 3,226 s each on 32 vCPUs (AMD EPYC, Intel Xeon).", "the T-matrix, and the Boltzmann equation in phono3py, 3 runs: 184 to 256 s each on 16 vCPUs (Intel Xeon).", "the scattering's phase shifts, for any resonances, 3 runs: 61 to 85 s each on 16 vCPUs (AMD EPYC).", "HSE06 relaxation in VASP (63 atoms): 964 s on 16 vCPUs (Intel Xeon).", "HSE06 force constants in VASP, 3 runs (63 atoms): 1,587 to 2,331 s each on 16 vCPUs (AMD EPYC, Intel Xeon).", "PBEsol relaxation in VASP (63 atoms): 159 s on 16 vCPUs (AMD EPYC).", "PBEsol force constants in VASP (63 atoms): 733 s on 16 vCPUs (Intel Xeon)."]}